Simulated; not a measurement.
{"formula": "Ti2Zn", "space_group": "Cmcm", "property": "relaxed structure and formation energy", "method": {"name": "r²SCAN", "program": "dft", "known_error": "On alloys and other crystals with few anions or none in our tests, it missed measured formation enthalpies by 0.05 eV per atom and volumes by 1.5% on average. Its competing phases and elements may have used any of our builds. Put on one zero, their energies agreed within 0.13 meV per atom in nine of ten, but about one magnetic run in fifty ended in another state."}, "notes": ["A learned potential took the relaxation's first steps, and DFT finished it. No distortion of lower symmetry was looked for, except any that an order of spins or orbitals brings, so the crystal may be unstable against one.", "The hull is built from a list of measured and predicted phases of these elements, in the same method. Most of those were relaxed by a learned potential and then loosely by DFT, which in a few left the potential's cell as it was.", "In our tests the cohesive energies of 22 transition metals missed by 0.4 eV per atom on average, and a compound carries its elements' errors in proportion.", "The states at the Fermi level are averaged over about 0.1 eV.", "A label such as Ti1 counts that element's sites, in the structure's order.", "The formation energy is relative to ω-Ti (lower in r²SCAN than its usual form) and hcp Zn.", "r²SCAN can give a metal moments that are too large, or that the real one lacks, and can choose the wrong order."], "structure": {"cell": {"a": 2.815, "b": 14.898, "c": 4.594}, "sites": [["Ti", "4c", 0, 0.1101, 0.25], ["Ti", "4c", 0, 0.7821, 0.25], ["Zn", "4c", 0, 0.4486, 0.25]], "relaxed_in": "r²SCAN", "before_relaxation": {"source": "a calculated one from the Open Quantum Materials Database", "space_group": "Cmcm", "cell": {"a": 2.81, "b": 14.781, "c": 4.621}, "sites": [["Ti", "4c", 0, 0.113, 0.25], ["Ti", "4c", 0, 0.7798, 0.25], ["Zn", "4c", 0, 0.4489, 0.25]]}}, "values": {"formation_energy_eV_per_atom": -0.15, "energy_above_hull_meV_per_atom": 31, "cohesive_energy_eV_per_atom": 3.76, "band_gap_eV": 0.0, "states_at_fermi_level_per_eV_per_atom": 0.65, "unenhanced_sommerfeld_coefficient_mJ_per_K2_per_mol_of_atoms": 1.53, "density_g_per_cm3": 5.56, "volume_Å3_per_atom": 16.05, "magnetic_order": "antiferromagnetic", "kind_of_order_is_decided_in_this_method": true, "net_moment_μB_per_formula_unit": 0.0, "dimensions_of_bonding": 3, "is_polar": false, "nearest_neighbours_Å": {"Zn–Zn": 2.76, "Ti–Zn": 2.79, "Ti–Ti": 2.8}, "neighbours": {"Ti1": "6 Zn (2 at 2.79 and 4 at 2.83 Å) and 6 Ti (2 at 2.80, 2 at 2.81 and 2 at 2.92 Å) [anticuboctahedron]", "Ti2": "10 Ti at 2.80 to 2.92 Å and 2 Zn at 2.85 Å [anticuboctahedron]", "Zn": "4 Zn (2 at 2.76 and 2 at 2.81 Å) and 8 Ti (2 at 2.79, 4 at 2.83 and 2 at 2.85 Å) [anticuboctahedron]"}, "lowest_mixture_of_other_formulas": [{"formula": "Ti3Zn2", "space_group": "I4/mmm", "share_of_atoms": 0.833, "formation_energy_eV_per_atom": -0.211, "structure_is_from": "OQMD"}, {"formula": "Ti", "share_of_atoms": 0.167}], "energy_above_that_mixture_meV_per_atom": 26}, "notes_on_the_results": {"notes": ["The crystal lies 31 meV per atom above another structure of this formula, one from the Materials Project in space group I4/mmm. That structure has a formation energy of −0.180 eV per atom and 16.1 Å³ per atom, and is listed with 3 atoms in its primitive cell. On its own mesh of k-points, that structure's gap is zero in r²SCAN. The Materials Project or the COD lists a sample in that space group."]}, "run_times": {"relaxation_and_ground_state": ["The learned potential PET-MAD, first guess at the structure, which DFT may not use (6 atoms): 12 s on 4 vCPUs (AMD EPYC).", "r²SCAN single point, 16 runs: from 9 s (6 atoms, 360 k-points, light settings) to 40 s (6 atoms, 972 k-points, spin-polarised) on 4 vCPUs (AMD EPYC), summing to 5.5 min.", "r²SCAN single point, 10 runs (12 atoms, spin-polarised, light settings): from 9 s (225 k-points) to 23 s (240 k-points) on 16 vCPUs (AMD EPYC), summing to 2.2 min.", "r²SCAN relaxation, 2 runs (6 atoms, 400 k-points, spin-polarised, 5 steps): 11 to 17 s each on 16 vCPUs (AMD EPYC).", "r²SCAN single point with band energies (6 atoms, 972 k-points, bands at 375 k-points, spin-polarised): 25 s on 16 vCPUs (AMD EPYC).", "Together these used 72 vCPU-minutes."]}}